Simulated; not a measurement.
{"material": "amorphous Sc₀.₈La₀.₂O₁.₅ on GaN", "family": "amorphous insulators on GaN and silicon carbide", "design": {"channel": "GaN", "host": "Sc", "guest": "La", "share": 0.2, "nitrogen": 0}, "what": "one cell of amorphous Sc₀.₈La₀.₂O₁.₅", "formula": "La8Sc32O60", "method": "Quenched from the melt with the learned potential PET-MAD, which also gave the vibrations, and relaxed with its cell in r²SCAN (our DFT code). The gap with vibrations is from one snapshot, so its difference from the gap at rest is noisy. A gap is at Γ. It passes over one filled level for every 20 anions, and up to as many empty ones that are spread over fewer than ten atoms. Our DFT code is version 0.2.0, and VASP is version 6.6.1, in our patched build r10. PET-MAD gives forces in two ways, as the gradient of its energy and by a quicker direct prediction, which needn't agree with it. This cell was quenched with the gradient, and the glasses in the method's own check against measurements with the direct forces. The optical permittivity is from r²SCAN in VASP.", "check_against_measurements": {"summary": "Barriers for holes were compared with 18 photoemission values from three groups, mostly of simple oxides on GaN. A change of insulator within one group's values was 0.63 eV off, against 1.03 eV for predicting no change, but among the metal oxides alone it was hardly better than predicting no change. Barriers for electrons failed the same check (1.6 eV off, no better than no change), and oxynitrides, the interface's own dipole and the other properties are unchecked.", "properties": {"barrier for holes": {"bar": "missed, with an error in a change of 0.63 eV, where 0.5 was allowed and predicting no change gives 1.03", "least_change_taken_as_resolved": "0.65 eV"}}, "failed": {"barrier for electrons": "an error in a change of 1.63 eV, against a bar of 0.50 and 1.60 for predicting no change"}}, "known_limit": "Against 12 measured cases on GaN and SiC, ten of this method's conduction edges were within about 0.8 eV, as often high as low. MgO's was about 3 eV too low, and that of an oxide of Al and Ti 1.5 eV too high. So a change in the barrier for electrons between insulators was no better than predicting none.", "caveats": ["By our own rule, a cell is partly crystallised if its cations' strongest Bragg peak is over half a perfect crystal's. Glassy ones have 0.15 to 0.4 of it, and some lie between.", "The hybrid's gaps of these glasses can miss those of real films by about 2 eV either way. Silica's is 9.9 eV against a measured 8.9 (Afanas'ev and Stesmans, 2000), and MgO's barriers on GaN are 2.3 eV for holes and 0.1 for electrons, against a measured 1.2 and 2.8 (Supardan and colleagues, 2019)."], "quench_ps": 14.1, "partly_crystallised": false, "density_g_cm3": 4.319, "optical_permittivity_zz": 4.086, "gap_ev": {"r2scan": 4.311, "hse06": 5.441, "dielectric_dependent_pbe0": 6.144, "dielectric_dependent_pbe0_with_vibrations": 5.833}, "cations": {"La": {"anions_around": 7.0, "median_bond_angstrom": 2.485}, "Sc": {"anions_around": 5.656, "median_bond_angstrom": 2.101}}, "largest_force_left_ev_angstrom": 0.04, "structure_from_learned_potential": {"lattice_angstrom": [[11.056, 0.0, 0.0], [0.0, 11.056, 0.0], [0.0, 0.0, 11.056]], "sites_fractional": [["La", 0.643, 0.3057, 0.3572], ["O", 0.1348, 0.7282, 0.5789], ["O", 0.0252, 0.5591, 0.3866], ["Sc", 0.9877, 0.5898, 0.5711], ["Sc", 0.1752, 0.6031, 0.2987], ["Sc", 0.842, 0.5438, 0.3157], ["Sc", 0.482, 0.4875, 0.7263], ["Sc", 0.5433, 0.8703, 0.4911], ["O", 0.2528, 0.1025, 0.9259], ["O", 0.7181, 0.9316, 0.4916], ["O", 0.2527, 0.1807, 0.3354], ["Sc", 0.3214, 0.6463, 0.5686], ["O", 0.1636, 0.8104, 0.2658], ["Sc", 0.3477, 0.8214, 0.2355], ["O", 0.3909, 0.9139, 0.8321], ["Sc", 0.3765, 0.0814, 0.4241], ["Sc", 0.8699, 0.05, 0.4064], ["O", 0.938, 0.4241, 0.1768], ["La", 0.4727, 0.0787, 0.9702], ["Sc", 0.2604, 0.284, 0.9194], ["O", 0.8692, 0.1753, 0.0087], ["O", 0.8274, 0.6487, 0.4832], ["Sc", 0.1879, 0.5862, 0.8492], ["O", 0.4577, 0.6812, 0.1863], ["Sc", 0.507, 0.603, 0.359], ["La", 0.99, 0.7532, 0.0648], ["O", 0.4073, 0.2668, 0.0296], ["O", 0.1875, 0.4209, 0.2604], ["Sc", 0.3243, 0.3537, 0.3726], ["La", 0.7259, 0.0398, 0.6698], ["La", 0.4556, 0.4741, 0.0706], ["O", 0.325, 0.9349, 0.0926], ["Sc", 0.4887, 0.7661, 0.7875], ["O", 0.1349, 0.7582, 0.8776], ["La", 0.1568, 0.0968, 0.1531], ["Sc", 0.203, 0.355, 0.6436], ["O", 0.294, 0.4583, 0.519], ["Sc", 0.0454, 0.8225, 0.7255], ["O", 0.5077, 0.5919, 0.5524], ["O", 0.7521, 0.1733, 0.4882], ["Sc", 0.7971, 0.8035, 0.3819], ["O", 0.5753, 0.1673, 0.7829], ["O", 0.8686, 0.4522, 0.6371], ["O", 0.4556, 0.436, 0.2841], ["O", 0.8581, 0.3694, 0.3974], ["Sc", 0.8054, 0.3482, 0.0751], ["Sc", 0.3176, 0.9692, 0.6625], ["O", 0.4439, 0.9367, 0.3434], ["O", 0.1108, 0.5102, 0.6991], ["O", 0.462, 0.2435, 0.4477], ["O", 0.9663, 0.1023, 0.5666], ["O", 0.6677, 0.6098, 0.7406], ["Sc", 0.6997, 0.543, 0.5704], ["O", 0.3239, 0.6792, 0.3869], ["O", 0.8375, 0.7046, 0.226], ["Sc", 0.4621, 0.2241, 0.6364], ["Sc", 0.1042, 0.4485, 0.0792], ["O", 0.0968, 0.2921, 0.7918], ["O", 0.1557, 0.9651, 0.7494], ["O", 0.2769, 0.1745, 0.5991], ["O", 0.2624, 0.4687, 0.9678], ["O", 0.3562, 0.6201, 0.758], ["O", 0.6142, 0.7566, 0.3632], ["O", 0.3617, 0.3434, 0.7473], ["O", 0.4787, 0.0395, 0.5804], ["O", 0.6686, 0.5106, 0.3835], ["Sc", 0.2271, 0.9187, 0.9273], ["O", 0.2265, 0.977, 0.4868], ["Sc", 0.0238, 0.3463, 0.3301], ["La", 0.6425, 0.7743, 0.121], ["O", 0.6838, 0.4942, 0.1003], ["Sc", 0.767, 0.0732, 0.1165], ["O", 0.0088, 0.1537, 0.3235], ["Sc", 0.1227, 0.1356, 0.4873], ["O", 0.805, 0.9644, 0.254], ["O", 0.1339, 0.6222, 0.129], ["O", 0.6026, 0.3704, 0.6345], ["Sc", 0.6847, 0.3144, 0.7912], ["O", 0.0762, 0.3145, 0.5089], ["O", 0.9263, 0.6873, 0.7128], ["Sc", 0.1237, 0.8411, 0.4349], ["O", 0.547, 0.6862, 0.9463], ["O", 0.0625, 0.9571, 0.0184], ["O", 0.7977, 0.7176, 0.9578], ["O", 0.4003, 0.8126, 0.6075], ["Sc", 0.7819, 0.7663, 0.7829], ["O", 0.1246, 0.2686, 0.0482], ["O", 0.8055, 0.4106, 0.9002], ["La", 0.0011, 0.109, 0.8514], ["O", 0.6328, 0.8563, 0.7244], ["O", 0.5631, 0.4311, 0.8785], ["Sc", 0.8883, 0.2769, 0.5623], ["O", 0.0272, 0.5276, 0.9316], ["O", 0.8364, 0.2245, 0.7373], ["O", 0.6957, 0.2299, 0.169], ["Sc", 0.6917, 0.561, 0.9262], ["O", 0.6405, 0.9719, 0.0417], ["O", 0.9564, 0.887, 0.437], ["Sc", 0.9634, 0.425, 0.7989], ["O", 0.8903, 0.9226, 0.7747]]}, "structure_after_r2scan": {"lattice_angstrom": [[10.929, -0.052, -0.212], [-0.052, 11.286, 0.131], [-0.212, 0.131, 10.945]], "sites_fractional": [["La", 0.6366, 0.304, 0.349], ["O", 0.1428, 0.6878, 0.5078], ["O", 0.0074, 0.5233, 0.394], ["Sc", 0.9892, 0.5985, 0.5685], ["Sc", 0.175, 0.5702, 0.346], ["Sc", 0.8341, 0.5386, 0.3071], ["Sc", 0.4832, 0.4903, 0.7253], ["Sc", 0.5488, 0.8555, 0.5019], ["O", 0.2465, 0.1114, 0.9143], ["O", 0.7268, 0.9245, 0.4994], ["O", 0.2506, 0.1705, 0.3368], ["Sc", 0.3252, 0.6511, 0.5635], ["O", 0.165, 0.8654, 0.2417], ["Sc", 0.3505, 0.823, 0.2254], ["O", 0.3951, 0.9197, 0.8355], ["Sc", 0.3803, 0.0717, 0.4252], ["Sc", 0.8608, 0.0429, 0.4157], ["O", 0.9371, 0.418, 0.1747], ["La", 0.4695, 0.0879, 0.9804], ["Sc", 0.2555, 0.29, 0.9248], ["O", 0.8779, 0.1704, 0.0199], ["O", 0.8267, 0.6429, 0.4794], ["Sc", 0.1944, 0.5988, 0.8572], ["O", 0.469, 0.6868, 0.1785], ["Sc", 0.5049, 0.6058, 0.3521], ["La", 0.0108, 0.7512, 0.0681], ["O", 0.4084, 0.2743, 0.032], ["O", 0.1766, 0.4034, 0.2702], ["Sc", 0.324, 0.3432, 0.3684], ["La", 0.6987, 0.0434, 0.6759], ["La", 0.4644, 0.4809, 0.066], ["O", 0.3386, 0.9505, 0.0899], ["Sc", 0.4804, 0.7698, 0.7919], ["O", 0.1858, 0.7496, 0.94], ["La", 0.1457, 0.0926, 0.1558], ["Sc", 0.1945, 0.3634, 0.641], ["O", 0.2786, 0.4639, 0.498], ["Sc", 0.9951, 0.9011, 0.6499], ["O", 0.5079, 0.5958, 0.5537], ["O", 0.7479, 0.1647, 0.4906], ["Sc", 0.7993, 0.798, 0.3846], ["O", 0.5665, 0.1765, 0.7896], ["O", 0.8713, 0.4486, 0.6377], ["O", 0.4468, 0.4382, 0.2806], ["O", 0.8413, 0.3567, 0.3955], ["Sc", 0.8069, 0.3377, 0.0768], ["Sc", 0.3148, 0.969, 0.6682], ["O", 0.4431, 0.9298, 0.35], ["O", 0.1113, 0.5193, 0.7012], ["O", 0.4618, 0.2381, 0.4494], ["O", 0.9703, 0.0841, 0.5789], ["O", 0.7003, 0.6032, 0.7402], ["Sc", 0.703, 0.5367, 0.5683], ["O", 0.3309, 0.6901, 0.3749], ["O", 0.8383, 0.7042, 0.2284], ["Sc", 0.4533, 0.2291, 0.6394], ["Sc", 0.1092, 0.4542, 0.0919], ["O", 0.0922, 0.301, 0.7892], ["O", 0.1474, 0.9453, 0.7453], ["O", 0.2723, 0.1795, 0.603], ["O", 0.2626, 0.4743, 0.9747], ["O", 0.3586, 0.621, 0.7553], ["O", 0.6167, 0.7546, 0.3719], ["O", 0.3588, 0.3551, 0.7396], ["O", 0.4761, 0.0396, 0.5887], ["O", 0.6628, 0.5084, 0.3804], ["Sc", 0.227, 0.921, 0.9286], ["O", 0.2234, 0.976, 0.4941], ["Sc", 0.0094, 0.3387, 0.3325], ["La", 0.6538, 0.7765, 0.1112], ["O", 0.6956, 0.4871, 0.1068], ["Sc", 0.77, 0.0684, 0.1204], ["O", 0.9992, 0.1468, 0.3292], ["Sc", 0.1235, 0.1335, 0.4873], ["O", 0.8058, 0.9561, 0.2598], ["O", 0.1301, 0.6166, 0.1756], ["O", 0.6001, 0.3739, 0.6341], ["Sc", 0.6853, 0.3165, 0.792], ["O", 0.0657, 0.3021, 0.5148], ["O", 0.9456, 0.7318, 0.6868], ["Sc", 0.1384, 0.8416, 0.4124], ["O", 0.5574, 0.6771, 0.9397], ["O", 0.0609, 0.9597, 0.0093], ["O", 0.8092, 0.7184, 0.9529], ["O", 0.3899, 0.8141, 0.6106], ["Sc", 0.7906, 0.7662, 0.7735], ["O", 0.1242, 0.2754, 0.0501], ["O", 0.8145, 0.4048, 0.9033], ["La", 0.9988, 0.1143, 0.8565], ["O", 0.6258, 0.8394, 0.708], ["O", 0.5716, 0.4358, 0.8775], ["Sc", 0.883, 0.2727, 0.5675], ["O", 0.0314, 0.5431, 0.9378], ["O", 0.8265, 0.217, 0.7375], ["O", 0.6895, 0.2181, 0.1641], ["Sc", 0.7093, 0.5603, 0.9267], ["O", 0.6454, 0.972, 0.0339], ["O", 0.968, 0.8812, 0.4544], ["Sc", 0.9708, 0.4341, 0.8036], ["O", 0.8681, 0.9409, 0.7699]]}, "run_times": ["r²SCAN and HSE06 on the channel's crystal in our DFT code (4 atoms): 11 s on 16 vCPUs (Intel Xeon).", "melt and quench of the insulator on the channel with PET-MAD, 10 runs (287 atoms): 689 to 2,045 s each on 16 vCPUs (AMD EPYC, Intel Xeon).", "r²SCAN relaxation of the stack in our DFT code, 10 runs (377 atoms): 352 to 1,118 s each on 16 vCPUs (AMD EPYC, Intel Xeon).", "melt, quench and vibrations of the glass with PET-MAD, on its energy's gradient, 6 runs (100 atoms): 3,072 to 4,235 s each on 4 vCPUs (AMD EPYC).", "r²SCAN relaxation of the glass in our DFT code, 6 runs (100 atoms): 103 to 663 s each on 16 vCPUs (AMD EPYC, Intel Xeon).", "levels of the glass in our DFT code, once with HSE06 and twice with dielectric-dependent PBE0, 6 runs (100 atoms): 262 to 546 s each on 16 vCPUs (AMD EPYC, Intel Xeon)."]}